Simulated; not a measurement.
{"series": "Capture at the (+2/+1) level of interstitial Ta, in several hosts", "what_changes": "the host", "about": "These values are gathered from the members' own records, and the series may have further members that aren't given here. A pair of members is compared in the methods that have both. The methods disagree on it if two put it in opposite orders, each by more than any stated margin, and it's otherwise too close to tell if one is within that margin. Signs are counted likewise. A percentage is null where the mean size is within the margin. Agreement between methods doesn't show that they're right.", "quantities": [{"quantity": "the level above the valence band, in eV", "methods_and_checks": ["DFT, in supercells of 120 to 224 sites, with the screened hybrid HSE06, r²SCAN with 1/ε∞ of exact exchange (DD-r²SCAN), the middle-range hybrid HISS and plain r²SCAN. Each has its own band edges and its own curves, along the line between the two charges' minima. A small v is a vacancy. HSE06's levels passed their lab check, missing 55 measured ones, mostly in Si, Ge and GaN, by 0.13 eV on average (10% of the gap), while HISS's and r²SCAN's failed it. HSE06's differences within a host missed by 0.14 eV, nearly their own mean size, its only three in oxides were about 0.4 eV too shallow, and no gate oxide or silicon nitride was checked."], "members": [{"member": "Ta_i in silicon", "note": "Its own record has further notes.", "HSE06": 0.27, "DD-r²SCAN": 0.24, "HISS": 0.49, "r²SCAN": 0.03}, {"member": "Ta_i in zinc-blende GaAs", "HSE06": 0.88, "DD-r²SCAN": 0.88, "HISS": 1.1}, {"member": "Ta_i in 4H-SiC", "note": "Its own record has further notes.", "HSE06": 1.68, "DD-r²SCAN": 1.8, "HISS": 2.03, "r²SCAN": 1.26}, {"member": "Ta_i in monoclinic HfO₂", "HSE06": 4.13, "DD-r²SCAN": 4.69, "HISS": 4.89, "r²SCAN": 3.32}, {"member": "Ta_i in β-Si₃N₄", "HSE06": 3.12, "DD-r²SCAN": 3.79, "HISS": 3.79, "r²SCAN": 2.48}, {"member": "Ta_i in α-Al₂O₃", "note": "+2 is never the stable charge.", "HSE06": 5.22, "DD-r²SCAN": 6.29, "HISS": 5.97, "r²SCAN": 4.4}]}, {"quantity": "the mean of the two charges' relaxation energies, in eV", "methods_and_checks": ["DFT, in supercells of 120 to 224 sites, with the screened hybrid HSE06, r²SCAN with 1/ε∞ of exact exchange (DD-r²SCAN), the middle-range hybrid HISS and plain r²SCAN. Each has its own band edges and its own curves, along the line between the two charges' minima. A small v is a vacancy. These missed their lab check: 20 in HSE06, mostly in GaN, were too large by 0.17 eV on average (53% of their mean), as an offset and not a factor, though changes within a host were good to 28%."], "members": [{"member": "Ta_i in silicon", "note": "Its own record has further notes.", "HSE06": 0.08, "DD-r²SCAN": 0.08, "HISS": 0.09, "r²SCAN": 0.07}, {"member": "Ta_i in zinc-blende GaAs"}, {"member": "Ta_i in 4H-SiC", "note": "Its own record has further notes.", "DD-r²SCAN": 0.33, "HISS": 0.36}, {"member": "Ta_i in monoclinic HfO₂", "DD-r²SCAN": 0.78, "HISS": 0.79, "r²SCAN": 0.72}, {"member": "Ta_i in β-Si₃N₄", "HSE06": 0.61, "HISS": 0.64, "r²SCAN": 0.62}, {"member": "Ta_i in α-Al₂O₃", "note": "+2 is never the stable charge.", "HSE06": 1.1}]}, {"quantity": "the classical barrier to capturing an electron, in eV, where the level is in the gap and the curves give one under 2.5", "methods_and_checks": ["DFT, in supercells of 120 to 224 sites, with the screened hybrid HSE06, r²SCAN with 1/ε∞ of exact exchange (DD-r²SCAN), the middle-range hybrid HISS and plain r²SCAN. Each has its own band edges and its own curves, along the line between the two charges' minima. A small v is a vacancy. These missed their lab check: half of 16 in HSE06 were 0.12 to 2.3 eV where the measured activation energy is under 0.09, so a high one doesn't show that the real capture is slow."], "members": [{"member": "Ta_i in silicon", "note": "Its own record has further notes. HSE06's, DD-r²SCAN's, HISS's and r²SCAN's rest on an extended curve."}, {"member": "Ta_i in zinc-blende GaAs", "note": "HSE06's, DD-r²SCAN's, HISS's and r²SCAN's rest on an extended curve.", "r²SCAN": 0.03}, {"member": "Ta_i in 4H-SiC", "note": "Its own record has further notes. HSE06's is not found, as the level stops moving. DD-r²SCAN's and HISS's rest on an extended curve."}, {"member": "Ta_i in monoclinic HfO₂"}, {"member": "Ta_i in β-Si₃N₄", "note": "HSE06's, HISS's and r²SCAN's rest on an extended curve."}, {"member": "Ta_i in α-Al₂O₃", "note": "+2 is never the stable charge."}]}, {"quantity": "the classical barrier to capturing a hole, in eV, where the level is in the gap and the curves give one under 2.5", "methods_and_checks": ["DFT, in supercells of 120 to 224 sites, with the screened hybrid HSE06, r²SCAN with 1/ε∞ of exact exchange (DD-r²SCAN), the middle-range hybrid HISS and plain r²SCAN. Each has its own band edges and its own curves, along the line between the two charges' minima. A small v is a vacancy. These missed their lab check: half of 16 in HSE06 were 0.12 to 2.3 eV where the measured activation energy is under 0.09, so a high one doesn't show that the real capture is slow."], "members": [{"member": "Ta_i in silicon", "note": "Its own record has further notes.", "DD-r²SCAN": 0.09, "r²SCAN": 0.0}, {"member": "Ta_i in zinc-blende GaAs"}, {"member": "Ta_i in 4H-SiC", "note": "Its own record has further notes. HSE06's, DD-r²SCAN's, HISS's and r²SCAN's rest on an extended curve."}, {"member": "Ta_i in monoclinic HfO₂", "note": "HSE06's is over 2.5. r²SCAN's rests on an extended curve."}, {"member": "Ta_i in β-Si₃N₄"}, {"member": "Ta_i in α-Al₂O₃", "note": "+2 is never the stable charge. HSE06's is over 2.5."}]}]}